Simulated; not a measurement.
{"formula": "YTaO4", "space_group": "P2/c", "property": "the gap in a hybrid that is tuned to an exact condition in this crystal", "method": {"name": "an optimally tuned hybrid, starting from the crystal as relaxed in r²SCAN", "program": "Our DFT code; Quantum ESPRESSO 7.5 and the patched development version 8.0dev_s227 for the tuning; Wannier90 4.0.3", "run_in": "an optimally tuned hybrid with spin–orbit coupling", "in_general": "It is a PBE-based variant of Wing et al.'s hybrid (arXiv:2012.03278). Exact exchange has a share 1/ε∞ at long range. At short range it is tuned until removing an electron from a valence Wannier function costs its level's depth. Elements beyond Ni bring spin–orbit coupling. On 16 simple solids' measured cells, ours missed measured gaps by 0.13 eV on average, 0.4 at worst, allowing for omitted zero-point motion. Quantum ESPRESSO gives the energies, Wannier90 the function, pydefect the images' term and our DFT code the bands. Our own scripts find the share and the function's level and spread, and take spin–orbit coupling and off-mesh edges from a simpler hybrid.", "caveats": ["With r²SCAN's permittivity in place of a hybrid's, this version's gaps lay 0.1 eV under the published method's on average in 16 solids, and 0.3 eV under at most."]}, "notes": ["The crystal as relaxed in r²SCAN was calculated, with no atom moved, in a hybrid based on PBE whose share of exact exchange changes smoothly with the distance between electrons, from one value to another, and is half-way at 1.3 Å. That distance, set by a range parameter of 0.2 per bohr, is held fixed. Quantum ESPRESSO and Wannier90 tuned the share, and our DFT code gave the bands.", "The share at short range was tuned on a Wannier function of the topmost isolated valence bands (12 per formula unit), the one whose mean level was highest in a first trial. Its centre is at O, and its spread is 1.11 Å².", "None of the solids behind this hybrid's stated error has an element beyond Ba, so its error here may be larger.", "This is the gap of a rigid lattice. Zero-point motion narrows MgO's by 0.5 eV and LiF's by 1.2 (Miglio et al., arXiv:2011.12765; Engel et al., arXiv:2205.04265)."], "structure": {"cell": {"a": 5.115, "b": 5.459, "c": 5.305, "beta": 96.46}, "sites": [["Y", "2e", 0, 0.234, 0.25], ["Ta", "2f", 0.5, 0.6947, 0.25], ["O", "4g", 0.2512, 0.0841, 0.5994], ["O", "4g", 0.2683, 0.4367, 0.9925]], "relaxed_in": "r²SCAN", "starting_structure": "a measured one from the Crystallography Open Database"}, "values": {"band_gap_by_the_optimally_tuned_hybrid_in_eV": 6.39, "excess_of_the_least_direct_gap_over_the_band_gap_by_the_optimally_tuned_hybrid_in_eV": 0.42, "tuned_share_of_exact_exchange_at_short_range_in_%": 25.4, "spread_of_the_Wannier_function_that_it's_tuned_on_in_Å²": 1.11}, "notes_on_the_results": {"notes": ["At long range the share is 23.3%, the inverse of the electronic permittivity, which by perturbation theory in r²SCAN is 4.30, the mean of the principal values 4.17, 4.20 and 4.53.", "In exact theory, taking an electron out of the highest filled level costs just that level's depth. A solid's bands are too spread out to show whether a hybrid obeys this, so it is asked of the function. In a cell of 48 atoms, with 0.58 eV added for the hole's periodic images, taking the electron out cost 0.02 eV more than the depth at a share of 25%, and 0.15 eV less than the depth at a share of 29%. A straight line through those gives the tuned share, 25.4%. An error of a tenth in the images' term would move that by 1.4 points.", "Band gap in the tuned hybrid, with spin–orbit coupling: 6.39 eV, indirect, from Γ to a point near k = (0.35, 0.5, 0.37). The least direct gap is 6.81 eV, at a point near k = (0.27, 0.29, 0.29). Without the coupling the band gap is 6.41 eV. Here k is in the reciprocal axes of the conventional cell."]}, "run_times": {"this_calculation": ["Our DFT code, r²SCAN DFPT permittivity and Born charges with their ground state (12 atoms, 72 k-points, further k-points of its own for the field's response): 8 s on 16 vCPUs (AMD EPYC).", "pydefect, image-charge correction: 3 s on 4 vCPUs (AMD EPYC).", "Our DFT code, PBE0 single point with band energies (12 atoms, 40 k-points, bands at 8 k-points): 48 s on 16 vCPUs (Intel Xeon).", "Our DFT code, range-separated hybrid single point (12 atoms, 40 k-points): 24 s on 16 vCPUs (Intel Xeon).", "Our DFT code, r²SCAN+SOC single point with band energies (12 atoms, 48 k-points, with a search for the band edges over many further k-points): 11 s on 16 vCPUs (AMD EPYC).", "Our DFT code, PBE0+SOC single point with band energies (12 atoms, 40 k-points, bands at 3 k-points): 2.6 min on 16 vCPUs (Intel Xeon)."]}}